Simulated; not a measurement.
{"formula": "Pd16Se7", "space_group": "I-43m", "property": "relaxed structure and formation energy", "method": {"name": "r²SCAN", "program": "dft", "known_error": "On compounds other than oxides and halides in our tests, it missed measured formation enthalpies by 0.06 eV per atom and volumes by 1.6% on average. Its competing phases and elements may have used any of our builds. Put on one zero, their energies agreed within 0.13 meV per atom in nine of ten, but about one magnetic run in fifty ended in another state."}, "notes": ["A learned potential took the relaxation's first steps, and DFT finished it. No distortion of lower symmetry was looked for, except any that an order of spins or orbitals brings, so the crystal may be unstable against one.", "The hull is built from a list of measured and predicted phases of these elements, in the same method. Most of those were relaxed by a learned potential and then loosely by DFT, which in a few left the potential's cell as it was.", "In our tests the cohesive energies of 22 transition metals missed by 0.4 eV per atom on average, and a compound carries its elements' errors in proportion.", "The states at the Fermi level are averaged over about 0.1 eV.", "A label such as Pd1 counts that element's sites, in the structure's order.", "The formation energy is relative to fcc Pd (ferromagnetic in r²SCAN, unlike the real metal; the moments lower that metal by about 10 meV per Pd atom) and trigonal Se.", "Our list of phases has no other structure of this formula, so none was compared."], "structure": {"cell": {"a": 9.256}, "sites": [["Pd", "8c", 0.1246, 0.1246, 0.1246], ["Pd", "24g", 0.1726, 0.1726, 0.4208], ["Se", "6b", 0, 0.5, 0.5], ["Se", "8c", 0.3504, 0.3504, 0.3504]], "relaxed_in": "r²SCAN", "before_relaxation": {"source": "a guess, made by putting other elements into another crystal's structure, and relaxing or resizing it with learned potentials", "space_group": "I-43m", "cell": {"a": 9.256}, "sites": [["Pd", "8c", 0.1314, 0.1314, 0.1314], ["Pd", "24g", 0.1734, 0.1734, 0.4218], ["Se", "6b", 0, 0.5, 0.5], ["Se", "8c", 0.354, 0.354, 0.354]]}}, "values": {"formation_energy_eV_per_atom": -0.233, "energy_above_hull_meV_per_atom": 22, "cohesive_energy_eV_per_atom": 3.86, "band_gap_eV": 0.0, "states_at_fermi_level_per_eV_per_atom": 0.69, "unenhanced_sommerfeld_coefficient_mJ_per_K2_per_mol_of_atoms": 1.62, "density_g_per_cm3": 9.45, "volume_Å3_per_atom": 17.24, "magnetic_order": "none", "dimensions_of_bonding": 3, "is_polar": false, "nearest_neighbours_Å": {"Pd–Se": 2.38}, "neighbours": {"Pd1": "3 Se at 2.56 Å and 3 Pd at 2.81 Å", "Pd2": "2 Se at 2.38 and 2.42 Å (178° apart) and 5 Pd (1 at 2.81 and 4 at 2.87 Å)", "Se1": "4 Pd at 2.38 Å", "Se2": "6 Pd (3 at 2.42 and 3 at 2.56 Å) [SePd₆ trigonal prism]"}, "lowest_mixture_of_other_formulas": [{"formula": "Pd7Se4", "space_group": "P2_12_12", "share_of_atoms": 0.638, "formation_energy_eV_per_atom": -0.302, "structure_is_from": "the Materials Project"}, {"formula": "Pd4Se", "space_group": "P-42_1c", "share_of_atoms": 0.362, "formation_energy_eV_per_atom": -0.174, "structure_is_from": "the Materials Project"}], "energy_above_that_mixture_meV_per_atom": 22}, "notes_on_the_results": {"notes": ["Through its 3 Se, Pd1 shares edges with 3 Pd, and corners with 9 Pd (Pd–Se–Pd 82 to 135°). Through its 2 Se, Pd2 shares corners with 8 Pd (Pd–Se–Pd 82 to 144°).", "No lower state came from starting with parallel or opposed spins."]}, "run_times": {"relaxation_and_ground_state": ["The learned potential PET-MAD, first guess at the structure, which DFT may not use (23 atoms): 11 s on 4 vCPUs (AMD EPYC).", "r²SCAN single point, 5 runs (23 atoms): from 22 s (5×5×5 k-mesh, light settings) to 36 s (6×6×6 k-mesh) on 4 vCPUs (AMD EPYC), summing to 2.3 min.", "r²SCAN single point, 7 runs (spin-polarised, light settings): from 15 s (23 atoms, 5×5×5 k-mesh) to 2.0 min (46 atoms, 64 k-points) on 16 vCPUs (AMD EPYC), summing to 5.6 min.", "r²SCAN relaxation (23 atoms, 5×5×5 k-mesh, 5 steps): 20 s on 16 vCPUs (AMD EPYC).", "r²SCAN single point with band energies (23 atoms, 5×5×5 k-mesh, bands at 29 k-points): 26 s on 16 vCPUs (AMD EPYC).", "Together these used 1.9 vCPU-hours."]}}